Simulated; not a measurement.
{"molecule": "RhS", "what": "How rhodium monosulfide ionises, takes up an electron and breaks into ions, in the gas", "formula": "RhS", "about": "Each species is calculated as one molecule in vacuum, in its lowest form found. Molecules are chosen to fill series, and some have never been made.", "series": ["The ions of MS, in the gas", "Ions by the loss of S from MS, in the gas"], "method": {"program": "PySCF 2.15.1, with density fitting. Our own code converges most of its orbitals, by direct minimisation, moves the atoms, and does some of its sums in a faster order.", "structures": "Relaxed in ωB97X-D3(BJ) and def2-TZVP (def2-SVP on C and H past 12 atoms), with core potentials beyond Kr, and with diffuse s and p functions for an anion. Differences of its forces gave the harmonic vibrations. Hirshfeld's charges and spins rest on spherical, spin-restricted Hartree–Fock atoms in their ground configurations, with fractional fillings.", "search": "A neutral's shapes, conformers and spins were searched with the learned potential OrbMol-v2, and then with DFT. Each ion was relaxed in its likely spins, first in def2-SVP, from the neutral's structure, from forms that the potential proposed and, with up to 8 atoms, from stretched and bent ones. It's the lowest form that any start reached, even if its bonds changed. Other isomers weren't searched for, and may lie lower.", "energies": "Differences of single points on those structures, with all electrons and scalar relativity (X2C), in x2c-TZVPPall with diffuse s, p and d functions (on H, x2c-TZVPall with a diffuse s). Each electronic state is the lowest found in ωB97X-D3(BJ), and the other methods start from it. Open shells are unrestricted, and so is a singlet where that was found to lower it. The main method is ωB97M-V, whose VV10 term is added after convergence, and B2GP-PLYP is a double hybrid. Each species has the spin that is lowest in ωB97M-V, unless all three other functionals put another lower. PBE0, and r²SCAN more so, tend to spread a hole or an extra electron too widely, which makes such ions too stable. An anion counts only if it holds its electron, in ωB97M-V and at its own structure, since the energy of one that doesn't depends on the basis.", "CCSD(T)": "On BHandHLYP's determinant of the same state, in x2c-QZVPPall with diffuse s to f functions (on H, x2c-TZVPPall with diffuse s and p). The empty orbitals are cut to the natural ones with fillings over about 10⁻⁴, and MP2 adds the rest. The valence is correlated, with the outer core of groups 1 to 12 and the filled d shell of groups 13 and 14. It isn't extrapolated to a complete basis.", "shared_terms": "Every method's value includes the same spin–orbit shift, from two-component X2C with Boettger's screening, in a split-valence basis, with 30% exact and 70% non-collinear Slater exchange, whose spin part is scaled where a transition metal's spin would otherwise change. In tests that scaling itself lowered a state by up to 0.14 eV (2% of an ionisation energy), and which states had it isn't recorded. The shift can also miss much of a degenerate level's lowering, which matters most in small radicals of heavy metals. Adiabatic values and thresholds are for 0 K, with the same unscaled zero-point energies. Vertical ones have none. An affinity is positive where the anion lies below the neutral."}, "checks_against_measurements": ["On 24 measured vertical ionisation energies of transition metals' compounds (d⁰ and d¹⁰ halides and oxides, metallocenes and two carbonyls), ωB97M-V is off by a mean of 0.22 eV (2.3%), which passes the limit of 5% that was set beforehand, as do its trends. It had no case like this one, so this counts as unchecked.", "On 23 measured adiabatic ionisation energies of transition metals' compounds (small oxides, carbonyls, Cp compounds and three monofluorides), ωB97M-V is off by a mean of 0.22 eV (2.9%), which passes the limit of 5% that was set beforehand, as do its trends. It had no case like this one, so this counts as unchecked.", "On 36 measured adiabatic electron affinities of transition metals' compounds (mostly oxides and carbonyls, with only two halides), ωB97M-V is off by a mean of 0.20 eV (9.8%), which passes the limit of 12% that was set beforehand, as do its trends. It had no case like this one, so this counts as unchecked.", "On 14 measured vertical detachment energies (two thirds of them of metal halides' closed-shell anions), ωB97M-V is off by a mean of 0.13 eV (2.7%), but that is too few to judge. It gave no value for 1 more. Its mean signed error is -2.0%, and its largest is 0.22 eV. Its differences between related molecules are 17% off, and 5 of the 5 that are clearly not zero have the right sign. The other methods' mean errors are PBE0-D3(BJ) 11.1% on 14, r²SCAN-D4 15.0% on 14, B2GP-PLYP-D3(BJ) 5.4% on 14, CCSD(T) 1.2% on 14.", "On 16 measured thresholds of dissociative ionisation (of halomethanes, three hydrides and three carbonyls), ωB97M-V is off by a mean of 0.25 eV (2.1%), which passes the limit of 3% that was set beforehand, as do its trends. It had no case like this one, so this counts as unchecked.", "Vertical affinities and the other thresholds have no check of their own."], "check_of_the_search": "120 of these molecules, of up to 25 atoms, were drawn at random and calculated again from other starts, with twice the search. Of 63 main-group ones, 59 kept their ionisation energies and adiabatic affinity within 0.05 eV (about 0.5% of an ionisation energy), and in 1 a value changed by over 0.2 eV or only one search found the ion. Of 57 with a transition metal, 54 kept their ionisation energies and adiabatic affinity within 0.05 eV (about 0.5% of an ionisation energy), and in none a value changed by over 0.2 eV or only one search found the ion.", "check_in_a_second_code": "Psi4 1.11 repeated ωB97M-V's single points for 56 small molecules drawn at random, from its own first guess and with no search for the electronic state. Of 99 adiabatic ionisation energies and affinities, 88 agree within 0.02 eV (about 0.2% of an ionisation energy, or 1% of an affinity), and 9 differ by over 0.1 eV. In 8 of those Psi4's total energies are the higher, as they would be if it stopped in a higher state. The median difference is 0.3 meV. ", "doubts": ["One determinant may give only part of the spin–orbit lowering of the free Rh, so thresholds that produce it may be too high.", "One determinant may give only part of the spin–orbit lowering of the free Rh⁺, so thresholds that produce it may be too high.", "One determinant may give only part of the spin–orbit lowering of the free Rh⁻, so thresholds that produce it may be too high.", "Some of these results are doubtful; see the notes after them."], "ionisation": {"vertical_ionisation_energy": {"eV": {"ωB97M-V": 8.33, "PBE0-D3(BJ)": 8.28, "r²SCAN-D4": 8.23, "B2GP-PLYP-D3(BJ)": 8.54, "CCSD(T)": 8.35}, "agreement": "They agree on its sign, and span 0.31 eV (4% of ωB97M-V's).", "of_which_eV": {"spin–orbit": -0.06}}, "adiabatic_ionisation_energy": {"eV": {"ωB97M-V": 8.28, "PBE0-D3(BJ)": 8.24, "r²SCAN-D4": 8.19, "B2GP-PLYP-D3(BJ)": 8.55, "CCSD(T)": 8.31}, "agreement": "They agree on its sign, and span 0.36 eV (4% of ωB97M-V's).", "of_which_eV": {"zero-point": -0.01, "spin–orbit": -0.06}}, "the_ion's_relaxation_from_the_neutral's_structure_in_ωB97M-V_eV": -0.05, "the_orbital_that_is_emptied_in_ωB97M-V": {"percent_on": {"Rh 4d": 100}, "rms_radius_Å": 1.0, "without_that_electron_it_is_a": "quintet"}}, "attachment": {"vertical_electron_affinity": {"eV": {"ωB97M-V": 1.58, "PBE0-D3(BJ)": 1.65, "r²SCAN-D4": 1.84, "B2GP-PLYP-D3(BJ)": 1.43, "CCSD(T)": 1.82}, "agreement": "They agree on its sign, and span 0.41 eV (26% of ωB97M-V's).", "of_which_eV": {"spin–orbit": 0.02}}, "adiabatic_electron_affinity": {"eV": {"ωB97M-V": 1.61, "PBE0-D3(BJ)": 1.67, "r²SCAN-D4": 1.86, "B2GP-PLYP-D3(BJ)": 1.42, "CCSD(T)": 1.83}, "agreement": "They agree on its sign, and span 0.44 eV (27% of ωB97M-V's).", "of_which_eV": {"zero-point": 0.01, "spin–orbit": 0.02}}, "anion's_vertical_detachment_energy": {"eV": {"ωB97M-V": 1.63, "PBE0-D3(BJ)": 1.69, "r²SCAN-D4": 1.88, "B2GP-PLYP-D3(BJ)": 1.45, "CCSD(T)": 1.84}, "agreement": "They agree on its sign, and span 0.43 eV (26% of ωB97M-V's).", "of_which_eV": {"spin–orbit": 0.02}}, "the_ion's_relaxation_from_the_neutral's_structure_in_ωB97M-V_eV": -0.02, "the_extra_electron's_orbital_in_the_relaxed_anion_in_ωB97M-V": {"percent_on": {"Rh 4d": 43, "Rh 5s": 41, "S 3p": 15}, "rms_radius_Å": 1.8, "without_that_electron_it_is_a": "quartet"}}, "breaking": {"a_threshold_is": "The least energy that an electron has to bring, for two parts at rest in their lowest forms. An ion can appear later than that, since no barrier or rate of breaking is calculated, and attachment happens only at the molecule's resonances, which aren't calculated either. A negative threshold means that the step gives out energy. To break a bond into neutrals or an ion pair, an electron usually has to excite the molecule first, which can take several eV more than the energy given. Only the breaks that are listed were calculated, and another, such as one within a ligand or the loss of H2 or HX, may need less.", "breaks": [{"parts": [{"species": "Rh", "name": "rhodium atom", "spins": {"Rh": "quartet", "Rh⁺": "triplet", "Rh⁻": "triplet"}, "in_ωB97M-V_eV": {"adiabatic ionisation energy": 7.11, "adiabatic electron affinity": 1.0}}, {"species": "S", "name": "sulfur atom", "spins": {"S": "triplet", "S⁺": "quartet", "S⁻": "doublet"}, "in_ωB97M-V_eV": {"adiabatic ionisation energy": 10.38, "adiabatic electron affinity": 2.13}}], "thresholds": [{"bond dissociation energy at 0 K": "RhS → Rh + S", "eV": {"ωB97M-V": 3.56, "PBE0-D3(BJ)": 3.55, "r²SCAN-D4": 3.81, "B2GP-PLYP-D3(BJ)": 3.72, "CCSD(T)": 3.55}, "agreement": "They agree on its sign, and span 0.26 eV (7% of ωB97M-V's).", "of_which_eV": {"zero-point": -0.03, "spin–orbit": -0.06}}, {"dissociative ionisation": "e⁻ + RhS → Rh⁺ + S + 2 e⁻", "eV": {"ωB97M-V": 10.67, "PBE0-D3(BJ)": 11.08, "r²SCAN-D4": 11.51, "B2GP-PLYP-D3(BJ)": 11.12, "CCSD(T)": 10.99}, "agreement": "They agree on its sign, and span 0.84 eV (8% of ωB97M-V's).", "of_which_eV": {"zero-point": -0.03, "spin–orbit": -0.07}, "dissociation_energy_of_RhS⁺_into_these_in_ωB97M-V_eV": 2.39}, {"dissociative ionisation": "e⁻ + RhS → Rh + S⁺ + 2 e⁻", "eV": {"ωB97M-V": 13.95, "PBE0-D3(BJ)": 13.95, "r²SCAN-D4": 14.18, "B2GP-PLYP-D3(BJ)": 13.99, "CCSD(T)": 13.8}, "agreement": "They agree on its sign, and span 0.38 eV (3% of ωB97M-V's).", "of_which_eV": {"zero-point": -0.03, "spin–orbit": -0.06}, "dissociation_energy_of_RhS⁺_into_these_in_ωB97M-V_eV": 5.67}, {"dissociative attachment": "e⁻ + RhS → Rh⁻ + S", "eV": {"ωB97M-V": 2.56, "PBE0-D3(BJ)": 2.64, "r²SCAN-D4": 2.8, "B2GP-PLYP-D3(BJ)": 2.75, "CCSD(T)": 2.41}, "agreement": "They agree on its sign, and span 0.39 eV (15% of ωB97M-V's).", "of_which_eV": {"zero-point": -0.03, "spin–orbit": -0.07}, "dissociation_energy_of_RhS⁻_into_these_in_ωB97M-V_eV": 4.17}, {"dissociative attachment": "e⁻ + RhS → Rh + S⁻", "eV": {"ωB97M-V": 1.44, "PBE0-D3(BJ)": 1.48, "r²SCAN-D4": 1.68, "B2GP-PLYP-D3(BJ)": 1.72, "CCSD(T)": 1.53}, "agreement": "They agree on its sign, and span 0.28 eV (19% of ωB97M-V's).", "of_which_eV": {"zero-point": -0.03, "spin–orbit": -0.08}, "dissociation_energy_of_RhS⁻_into_these_in_ωB97M-V_eV": 3.05}, {"ion pair": "e⁻ + RhS → Rh⁺ + S⁻ + e⁻", "eV": {"ωB97M-V": 8.54, "PBE0-D3(BJ)": 9.01, "r²SCAN-D4": 9.38, "B2GP-PLYP-D3(BJ)": 9.12, "CCSD(T)": 8.96}, "agreement": "They agree on its sign, and span 0.84 eV (10% of ωB97M-V's).", "of_which_eV": {"zero-point": -0.03, "spin–orbit": -0.08}}]}], "notes": ["In ωB97M-V the lowest dissociative ionisation here is e⁻ + RhS → Rh⁺ + S + 2 e⁻, at 10.67 eV. It's the lowest in the other methods too.", "In ωB97M-V the lowest dissociative attachment here is e⁻ + RhS → Rh + S⁻, at 1.44 eV. It's the lowest in the other methods too."]}, "structures": [{"species": "RhS", "spin": "quartet", "⟨S²⟩_in_ωB97M-V": 3.76, "spins_relaxed": ["doublet", "quartet", "sextet"], "electronic_energies_of_other_low_spins_over_this_one_eV": {"doublet": {"ωB97M-V": 0.28, "PBE0-D3(BJ)": 0.23, "r²SCAN-D4": 0.13, "B2GP-PLYP-D3(BJ)": 0.27, "note": "This is a mixture of spins (⟨S²⟩ is 1.77 in ωB97M-V), so the pure doublet's gap may differ much."}}, "starts_relaxed": {"by the learned potential": 26, "by DFT": 9}, "in_ωB97X-D3(BJ)": {"parts": [{"part": "Rh", "count": 1, "Hirshfeld_charge_e": 0.24, "Hirshfeld_spin": 1.89}, {"part": "S", "count": 1, "distances_Å": {"Rh–S": 2.044}, "Hirshfeld_charge_e": -0.24, "Hirshfeld_spin": 1.11}], "zero_point_energy_eV": 0.032, "harmonic_wavenumbers_cm⁻¹": "524", "atoms_Å": "Rh 0.000 0.000 0.000; S 0.262 0.841 1.844"}}, {"species": "RhS⁺", "spin": "quintet", "⟨S²⟩_in_ωB97M-V": 6.01, "spins_relaxed": ["singlet", "triplet", "quintet"], "electronic_energies_of_other_low_spins_over_this_one_eV": {"triplet": {"ωB97M-V": 0.2, "PBE0-D3(BJ)": 0.28, "r²SCAN-D4": 0.28, "B2GP-PLYP-D3(BJ)": 0.33, "note": "This is a mixture of spins (⟨S²⟩ is 2.34 in ωB97M-V), so the pure triplet's gap may differ much."}, "singlet": {"ωB97M-V": 0.42, "PBE0-D3(BJ)": 0.45, "r²SCAN-D4": 0.48, "B2GP-PLYP-D3(BJ)": 0.49, "note": "This is a mixture of spins (⟨S²⟩ is 2.01 in ωB97M-V), so the pure singlet's gap may differ much."}}, "starts_relaxed": {"by DFT": 12}, "in_ωB97X-D3(BJ)": {"parts": [{"part": "Rh", "count": 1, "Hirshfeld_charge_e": 0.79, "Hirshfeld_spin": 2.34}, {"part": "S", "count": 1, "distances_Å": {"Rh–S": 2.116}, "Hirshfeld_charge_e": 0.21, "Hirshfeld_spin": 1.66}], "zero_point_energy_eV": 0.026, "harmonic_wavenumbers_cm⁻¹": "416", "atoms_Å": "Rh 0.000 0.000 0.000; S 0.252 0.867 1.914"}}, {"species": "RhS⁻", "spin": "triplet", "⟨S²⟩_in_ωB97M-V": 2.02, "spins_relaxed": ["singlet", "triplet", "quintet"], "electronic_energies_of_other_low_spins_over_this_one_eV": {"singlet": {"ωB97M-V": 0.28, "PBE0-D3(BJ)": 0.26, "r²SCAN-D4": 0.25, "B2GP-PLYP-D3(BJ)": 0.13, "note": "This is a mixture of spins (⟨S²⟩ is 1.02 in ωB97M-V), so the pure singlet's gap may differ much. It's probably about twice as large."}}, "starts_relaxed": {"by DFT": 12}, "in_ωB97X-D3(BJ)": {"parts": [{"part": "Rh", "count": 1, "Hirshfeld_charge_e": -0.35, "Hirshfeld_spin": 1.51}, {"part": "S", "count": 1, "distances_Å": {"Rh–S": 2.093}, "Hirshfeld_charge_e": -0.65, "Hirshfeld_spin": 0.49}], "zero_point_energy_eV": 0.027, "harmonic_wavenumbers_cm⁻¹": "436", "atoms_Å": "Rh 0.000 0.000 0.000; S 0.238 0.897 1.876"}}], "notes_on_the_results": {"doubts": ["ωB97M-V is 0.42 eV from CCSD(T) for e⁻ + RhS → Rh⁺ + S⁻ + e⁻, so the main value is unsure.", "CCSD(T) is unsure, since its triples move it by 0.76 eV for e⁻ + RhS → Rh⁺ + S + 2 e⁻ (and over 0.6 eV for 3 more thresholds).", "The doublet of Rh lies too close to its quartet to be sure of its spin."]}, "run_times": ["search over shapes, conformers and spins, with the learned potential OrbMol-v2 (2 atoms): 13 s on 4 vCPUs (AMD EPYC).", "ωB97X-D3(BJ) relaxations of a neutral species, with its vibrations, and its single points in four functionals and with spin–orbit coupling, and its ions at that structure, its Hartree–Fock orbitals and its dipole in small fields, in PySCF, 3 runs (1 to 2 atoms): 23 to 312 s each on 4 vCPUs (AMD EPYC).", "CCSD(T) in a quadruple-zeta basis, in PySCF, 3 runs (2 atoms): 97 to 419 s each on 8 vCPUs (AMD EPYC).", "ωB97X-D3(BJ) relaxations of a cation, with its vibrations, and its single points in four functionals and with spin–orbit coupling, in PySCF, 3 runs (1 to 2 atoms): 10 to 226 s each on 4 vCPUs (AMD EPYC).", "ωB97X-D3(BJ) relaxations of an anion, with its vibrations, and its single points in four functionals and with spin–orbit coupling, in PySCF, 3 runs (1 to 2 atoms): 16 to 297 s each on 4 vCPUs (AMD EPYC).", "CCSD(T) in a quadruple-zeta basis, in PySCF, 6 runs (1 atoms): 6 to 63 s each on 4 vCPUs (AMD EPYC)."]}